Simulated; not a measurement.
{"formula": "CaBO2(OH)", "space_group": "P2_1", "property": "refractive index and optical absorption", "method": {"name": "r²SCAN by independent particles, moved to HSE06's gap, without excitons, local fields, phonons or spin–orbit coupling", "program": "dft", "known_error": "In our tests on 54 crystals with direct gaps over 1.2 eV, it missed the refractive index measured below the gap by 3% on average, while Abbe numbers were about a quarter too high, and absorption near the edge was often only half the measured."}, "notes": ["The onsets share the error of HSE06's gap. In our tests on 19 crystals other than halides to which it gave over 6 eV, HSE06 missed the measured gap, mostly an edge of absorption, by 0.65 eV on average, and was usually too narrow.", "The remaining notes are on the crystal's structure and ground state.", "The gap in r²SCAN is typically 20 to 30% too narrow, by our tests."], "caution": "The crystal's structure or ground state is in some doubt; see the notes after the results.", "values": {"refractive_index_at_long_wavelengths": 1.61, "electronic_permittivity": 2.59, "refractive_index_at_589_nm": 1.62, "refractive_index_at_589_nm_by_polarisation": {"at 25° from a": 1.57, "at 21° from c": 1.63, "along b": 1.67}, "birefringence_at_long_wavelengths": 0.093, "birefringence_at_589_nm": 0.096, "abbe_number": 70, "onset_of_direct_absorption_at_1_per_μm_eV": 7.18, "onset_above_band_gap_eV": 0.78, "onset_of_direct_absorption_at_10_per_μm_eV": 8.45, "direct_absorption_at_589_nm_per_μm": 0, "efficiency_of_an_ideal_solar_cell_0.5_μm_thick_by_direct_absorption_percent": 0.0}, "measured": ["Measured on CaHBO3 (phase not stated): refractive index 1.658 (at 589 nm, greatest principal value).", "Measured on CaHBO3 (phase not stated): refractive index 1.643 (at 589 nm, middle principal value).", "Measured on CaHBO3 (sibirskite, P21/c): refractive index 1.643 (at 589 nm, middle principal value).", "Measured on CaHBO3 (sibirskite, P21/c): refractive index 1.555 (at 589 nm, least principal value).", "Measured on CaHBO3 (phase not stated): refractive index 1.555 (at 589 nm, least principal value)."], "structure": {"cell": {"a": 3.545, "b": 5.418, "c": 6.703, "beta": 93.51}, "sites": [["Ca", "2a", 0.2532, 0, 0.1442], ["H", "2a", 0.4549, 0.1889, 0.5003], ["B", "2a", 0.2693, 0.0055, 0.725], ["O", "2a", 0.2324, 0.7807, 0.8085], ["O", "2a", 0.2361, 0.2187, 0.8293], ["O", "2a", 0.3748, 0.0197, 0.524]], "relaxed_in": "r²SCAN", "starting_structure": "a calculated one from the Materials Project"}, "ground_state": {"method": "r²SCAN", "program": "dft", "energy_above_hull_meV_per_atom": 8, "magnetic_order": "none"}, "notes_on_the_results": {"notes": ["Every transition is moved up by 1.17 eV, which makes the least direct gap 6.50 eV, as in HSE06. The band gap in HSE06 is 6.40 eV, and without phonons nothing is absorbed between the two.", "The transition across r²SCAN's least direct gap, at Γ, is weak: its Kane energy 2|p|²/m is 0.09 eV, as a mean over polarisations. The first transition at that point whose mean Kane energy is 1 eV or more lies 0.67 eV higher.", "Direct absorption that is under 1 per μm, but can still matter in a thick piece, begins at the least direct gap of 6.50 eV.", "Some polarisation reaches 1 per μm at 7.07 eV, and at 7.92 eV all of them do, a spread of 0.85 eV. The first polarisation lies at 10° from c and the last at 18° from a, 85° apart.", "Up to 13 eV, the mean ε₂, smoothed by 0.1 eV, has a peak of 4.3 at 10.7 eV.", "The remaining notes are on the crystal's structure and ground state.", "The crystal lies 8 meV per atom above another structure of this formula, one from the Materials Project in space group P2_1/c."]}, "run_times": {"this_property": ["HSE06 single point with band energies (12 atoms, 54 k-points, bands at 3 k-points): 19 s on 16 vCPUs (Intel Xeon).", "r²SCAN single point with independent-particle optics (12 atoms, 144 k-points, 72-point k-mesh for the optics, 73 bands, k·p interpolation between the k-points): 76 s on 4 vCPUs (Intel Xeon).", "r²SCAN single point with independent-particle optics (12 atoms, 144 k-points, 1 k-point for the optics, 31 empty bands): 27 s on 4 vCPUs (Intel Xeon).", "Together these used 12 vCPU-minutes."]}}